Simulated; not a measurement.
{"formula": "Sc6Mg2C", "space_group": "Fm-3m", "property": "magnetic ordering temperature, exchange couplings and magnons", "method": {"name": "r²SCAN linear response, with a classical Monte Carlo", "program": "The DFT code and UppASD 6.0.2"}, "notes": ["The spins are turned slightly, with all the electrons free to relax, and the energy is mapped on E = −Σ J e·e over pairs of unit vectors, so a positive J favours parallel spins.", "The response is on a k-mesh of 432 points, with 102 empty bands and a smearing of 0.1 eV.", "The Curie–Weiss temperature is much rougher than an ordering temperature, and can have the wrong sign where couplings compete.", "A coupling's neighbours are the number of such pairs that an atom of its first site has, on average."], "caution": "Some of these results are doubtful; see the notes after them.", "values": {"curie_temperature_K": 1.4, "mean_field_temperature_K": 8.8, "curie_weiss_temperature_K": 6.2, "model_keeps_the_order": true, "magnon_bandwidth_meV": null, "chief_couplings": [{"pair": "Sc–C", "distance_Å": 2.25, "neighbours": 1, "spins": "opposed", "J_meV": -0.22}, {"pair": "Sc–Sc", "distance_Å": 3.18, "neighbours": 4, "spins": "parallel", "J_meV": 0.4}, {"pair": "Sc–Sc", "distance_Å": 3.35, "neighbours": 4, "spins": "parallel", "J_meV": 0.14}, {"pair": "Sc–Sc", "distance_Å": 4.5, "neighbours": 1, "spins": "parallel", "J_meV": 0.45}, {"pair": "Sc–Sc", "distance_Å": 4.74, "neighbours": 1, "spins": "parallel", "J_meV": -0.21}, {"pair": "Sc–Sc", "distance_Å": 5.66, "neighbours": 16, "spins": "parallel", "J_meV": -0.03}, {"pair": "Sc–Sc", "distance_Å": 6.53, "neighbours": 12, "spins": "parallel", "J_meV": -0.04}]}, "structure": {"cell": {"a": 9.241}, "sites": [["Sc", "24e", 0.2436, 0, 0], ["Mg", "8c", 0.25, 0.25, 0.25], ["C", "4a", 0, 0, 0]], "relaxed_in": "r²SCAN", "starting_structure": "a calculated one from the Alexandria database"}, "ground_state": {"method": "r²SCAN", "program": "dft", "energy_above_hull_meV_per_atom": 0, "magnetic_order": "ferromagnetic", "kind_of_order_is_decided_in_this_method": false}, "notes_on_the_results": {"notes": ["No d or f shell in it has a moment of over 0.25 μB, so the model takes the atoms with the largest moments for its spins. Such moments needn't act as rigid spins, so its temperatures may be far off.", "In this calculation it is a metal.", "All of one atom's couplings add up to: Sc +2.32, C +1.66 meV. In such a sum each counts as positive where it favours this order. The model fades them out between 7 and 14 Å, and each sum is of the faded ones, though the chief couplings are given whole. In the model, parallel spins lie 0.49 meV per spin above this order, with the structure held.", "This order isn't quite stable in the model, but cooling it in UppASD finds nothing that is lower by a thousandth of its energy.", "Moments this small change their size as they turn, which the model leaves out, so the temperatures may be wrong by a factor of two or more. Couplings that oppose this order cancel 33% of those that favour it. The Monte Carlo's figure is sensitive to errors in that share. In a ferrimagnet the Curie–Weiss temperature describes only the susceptibility far above the transition, and says little about the transition itself.", "Since this order isn't stable in the model, it has no magnons.", "The remaining notes are on the crystal's structure and ground state.", "The magnetic order is undecided, since a rougher run with opposed spins, which are slight within the atomic spheres, ended near or below parallel spins and wasn't followed up. DFT often gives a metal weak moments that the real one lacks, so this one's may not be real."]}, "run_times": {"this_property": ["r²SCAN single point (9 atoms, 4×4×4 k-mesh, spin-polarised, light settings): 6 s on 4 vCPUs (AMD EPYC).", "r²SCAN single point with exchange couplings (9 atoms, 432 k-points, spin-polarised): 9.0 min on 16 vCPUs (AMD EPYC).", "UppASD, classical Heisenberg Monte Carlo temperature scan with the model's ground state (7 spins and 1,395 couplings per cell, supercells of some thousands of spins): 41 s on 16 vCPUs (AMD EPYC).", "Together these used 2.6 vCPU-hours."]}}